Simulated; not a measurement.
{"formula": "CaMnGe", "space_group": "P4/nmm", "property": "magnetic ground state among collinear orders", "method": {"name": "r²SCAN", "program": "dft", "known_error": "On insulators without a U in our tests, it told rightly whether a magnet has a net moment or is an antiferromagnet in 124 of 135, missed measured ordered moments by 0.4 μB on average, and gave an order to 9 of 22 that really have none. Its competing phases and elements may have used one too. Put on one zero, their energies agreed within 0.13 meV per atom in nine of ten, but about one magnetic run in fifty ended in another state."}, "notes": ["The moments are spins alone, and a site's is that within a sphere whose radius is about 0.4 of its atom's shortest bond."], "caution": "Some of these results are doubtful; see the notes after them.", "values": {"magnetic_order": "antiferromagnetic", "kind_of_order_is_decided_in_this_method": true, "net_moment_μB_per_formula_unit": 0.0, "site_moments_μB": {"Mn": [3.91, -3.91]}, "list_of_orders": [{"order": "the ground state's order (spins opposed in all of the Mn–Mn pairs at 3.03 Å, none at 4.28 Å and all at 7.18 Å)", "energy_meV_per_magnetic_atom": -309}, {"order": "spins opposed in all of the Mn–Mn pairs at 3.03 Å, none at 4.28 Å and none at 7.18 Å", "energy_meV_per_magnetic_atom": -309}, {"order": "spins opposed in half of the Mn–Mn pairs at 3.03 Å, all at 4.28 Å and all at 7.18 Å", "energy_meV_per_magnetic_atom": -205}, {"order": "spins opposed in half of the Mn–Mn pairs at 3.03 Å, all at 4.28 Å and none at 7.18 Å", "energy_meV_per_magnetic_atom": -199}, {"order": "parallel spins", "energy_meV_per_magnetic_atom": 0}]}, "structure": {"origin_choice": 2, "cell": {"a": 4.24, "c": 7.129}, "sites": [["Ca", "2c", 0.25, 0.25, 0.3333], ["Mn", "2a", 0.75, 0.25, 0], ["Ge", "2c", 0.25, 0.25, 0.782]], "relaxed_in": "r²SCAN", "starting_structure": "a measured one from the Crystallography Open Database"}, "measured": ["The measured magnetic order is antiferromagnetic, by neutron diffraction (Welter et al., Solid State Communications, 1996).", "The measured ordered moment of its Mn atoms is 3.34 μB, by neutron diffraction, where another study found 3.8 μB (quoted by Klosek et al., arXiv:cond-mat/0411436, 2004).", "A real order can be non-collinear, or repeat over a longer distance than any of the few arrangements that are calculated.", "An ordered moment that is measured by neutrons includes the orbital part, and in an antiferromagnet is lowered by zero-point fluctuations of the spins, while a calculated one is the spin within a sphere."], "ground_state": {"method": "r²SCAN", "program": "dft", "energy_above_hull_meV_per_atom": 0}, "notes_on_the_results": {"notes": ["By their coarse meshes of k-points, the list's energies can be several meV off.", "Spins are opposed in all of the Mn–Mn pairs at 3.00 Å and in none at 4.24 Å.", "This is the lowest state found from eight collinear starts. The list's distances and energies, per Mn, are from rougher runs with fewer k-points, on the structure relaxed from parallel spins. With the two compared states relaxed and with the full k-points, this state lies 322 meV per Mn below parallel spins. The list leaves out further states, from −175 up.", "Calculated moments can open a gap as narrow as this crystal's in one that is really a metal, as r²SCAN's do in TaSe₂, though a real gap may also be wider."]}}